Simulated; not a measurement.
{"formula": "LaFe2SiP", "space_group": "I4mm", "property": "electric field gradients and quadrupole couplings", "method": {"name": "r²SCAN", "program": "dft", "known_error": "In our tests on 74 crystals, none a known magnet or with a U, 83 quadrupole couplings lay typically 10% from the measured ones, but small ones can be far off, and in four salts with nearly degenerate d orbitals Fe's Mössbauer splittings were mostly 1.6 to 3 times too large."}, "notes": ["The gradients are for atoms at rest. Vzz is the tensor's principal value of largest size. A coupling is the size of eQVzz/h, for the isotope's tabulated quadrupole moment Q (Stone, IAEA, INDC(NDS)-0833, 2021).", "The gradients are those of the magnetic state, whose order, uneven filling of the orbitals or slight distortion can give a site a gradient or an asymmetry that the structure's symmetry forbids. Where it makes a site's atoms differ, the largest is given. An NQR line leaves out the hyperfine field of that order, which would split it.", "The remaining notes are on the crystal's structure and ground state.", "r²SCAN puts the magnetic metals Cr, Fe and Co too low in energy beside many of their compounds, so one that has been made can seem unstable, most of all where that element is among its competing phases.", "r²SCAN can give a metal moments that are too large, or that the real one lacks, and can choose the wrong order."], "caution": "Some of these results are doubtful; see the notes after them.", "values": {"sites": {"La": {"Vzz_1e21_V_per_m2": -6.67, "asymmetry": 0.05, "Vzz_axis": "along c", "isotope": "139La", "quadrupole_coupling_size_MHz": 33.2, "highest_NQR_line_MHz": 7.12}, "Fe": {"Vzz_1e21_V_per_m2": 0.59, "asymmetry": 0.92}, "Si": {"Vzz_1e21_V_per_m2": 4.44, "asymmetry": 0.1}, "P": {"Vzz_1e21_V_per_m2": 5.03, "asymmetry": 0.17}}}, "structure": {"cell": {"a": 4.011, "c": 10.325}, "sites": [["La", "2a", 0, 0, 0], ["Fe", "4b", 0, 0.5, 0.2433], ["Si", "2a", 0, 0, 0.3596], ["P", "2a", 0, 0, 0.6324]], "relaxed_in": "r²SCAN", "starting_structure": "a calculated one from the Open Quantum Materials Database"}, "ground_state": {"method": "r²SCAN", "program": "dft", "energy_above_hull_meV_per_atom": 182, "magnetic_order": "antiferromagnetic"}, "notes_on_the_results": {"notes": ["At Fe, Si and P, a coarser mesh of k-points may change the gradient by up to a quarter, or by 0.04 × 10²¹ V/m² where it is small.", "Where the asymmetry is near 1, Vzz's sign and axis say little.", "The remaining notes are on the crystal's structure and ground state.", "In its magnetic order, a distortion strains the crystal by up to 1.2%, which is averaged out in the structure that is given."]}, "run_times": {"this_property": ["r²SCAN single point with electric field gradients, 2 runs (10 atoms, spin-polarised): 92 s (1,152 k-points) and 2.6 min (2,376 k-points) on 16 vCPUs (AMD EPYC)."]}}